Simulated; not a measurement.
{"title": "The residual resistivity of Ta (bcc) with Ti on sites of Ta, 6.0 for each 100 of all its sites", "composition, at.%": {"Ta": 94.0, "Ti": 6.0}, "the perfect crystal": "Ta (bcc), Im-3m (229)", "series": ["The residual resistivity of Ta (bcc) with Ti on sites of Ta", "The residual resistivity of Ta (bcc) with defects, about 6 for each 100 of all the crystal's sites", "The residual resistivity of metals with Ti on sites of the host, about 6 for each 100 of all the crystal's sites"], "method": "The Kubo–Greenwood formula, summed by our own script on the levels and velocities of plane-wave PAW DFT in VASP 6.6.1, in r²SCAN, PBEsol and LDA, all on structures that PBEsol relaxed at 400 eV on 2×2×2 k-points. Each method has one self-consistent run on each cell, on 8 other inequivalent k-points, at 400 eV, with a Gaussian smearing of 0.1 eV and the PBE PAW datasets Ti_pv and Ta. The runs have no spin, and no moments were tried. A periodic cell conducts perfectly by itself, so each one's conductivity, as a mean over directions, was summed with an added scattering rate η of 0.1 to 0.5 eV (a Lorentzian's half width), and fitted to 1/(ρ + aη) + cη. The result is the cells' mean ρ, and the extrapolation is our own. The atoms are at rest, so it leaves out phonons, as well as grain boundaries, surfaces, spin–orbit coupling and localisation beyond the cell.", "structures found by": "Three supercells of different shapes each had 200 Ta sites. In each, 12 random Ta atoms were replaced by Ti. Each cell was shaken and relaxed on the learned potential PET-MAD, and PBEsol then relaxed its atoms and its cell. The disorder is frozen in, and wasn't annealed. We didn't calculate whether the crystal would hold so much, or would hold it in this form, so a real film may instead have other defects, clusters or a second phase.", "our tests": "We compared about 680 of our results with about 3 defects for each 100 sites, in PBEsol, with the dilute limit by another method and program, which they needn't match exactly. In hosts with ample carriers, about 530 defects with no spin gave a median of 0.99 times that limit, with four fifths between 0.78 and 1.22 times, and all between 0.3 and 2.5. Another 70 weak scatterers, whose limit is under 5 µΩ·cm, gave 0.8 to 2.3 times, and 34 that were run with spin 0.2 to 1.9. In semimetals and other hosts with few carriers, 46 gave 0.1 to 3.3 times. That leaves out the cases that we call unresolved and ten whose guests lay in another place, and no larger amount was compared. The functionals share these errors, so their spread is no bound on them.", "lab check": "This method narrowly passed its lab check on crystals. r²SCAN (or PBEsol, for three with moments) was off by a factor of 1.32 on average, where our limit for passing is 1.35, against the measured residual resistivities of 21 crystals with 2 to 26% of vacancies or solutes. It gave 0.6 to 1.3 times the measured value, but 3.5 times for one nitride whose perfect crystal is unstable. It put in the right order all ten pairs that differ only in amount, and whose measured values differ by over 20%. None had interstitials or exchanged atoms, and none was of NiAl, TiN, Ru, Mo, Rh or Ir.", "doubts": ["Spin–orbit coupling, which these values lack, raised the resistivity of a lone defect of their sort by 35% in our other runs."], "results": {"r²SCAN": {"the residual resistivity, in µΩ·cm": 4.2, "the same from each cell alone, µΩ·cm": [4.3, 4.3, 4.1], "the same from η of 0.2 to 0.6 eV, µΩ·cm": 4.5, "the same for the perfect crystal, which should give zero, µΩ·cm": 0.0, "states at the Fermi level, per eV and atom": 1.2, "the perfect crystal's states there": 1.2}, "PBEsol": {"the residual resistivity, in µΩ·cm": 3.9, "the same from each cell alone, µΩ·cm": [4.0, 4.3, 3.5], "the same from η of 0.2 to 0.6 eV, µΩ·cm": 4.2, "the same for the perfect crystal, which should give zero, µΩ·cm": 0.0, "states at the Fermi level, per eV and atom": 1.3, "the perfect crystal's states there": 1.3}, "LDA": {"the residual resistivity, in µΩ·cm": 3.7, "the same from each cell alone, µΩ·cm": [3.8, 3.9, 3.3], "the same from η of 0.2 to 0.6 eV, µΩ·cm": 3.9, "the same for the perfect crystal, which should give zero, µΩ·cm": 0.0, "states at the Fermi level, per eV and atom": 1.3, "the perfect crystal's states there": 1.3}}, "the methods' range, as % of their mean": 13, "the resistivity over the number of defects for each 100 of all the sites, µΩ·cm": {"r²SCAN": 0.7, "PBEsol": 0.65, "LDA": 0.62}, "each element's rough share of the states at the Fermi level within the atoms' spheres, in r²SCAN, %": {"Ta": 93, "Ti": 7}, "the relaxed cells, in PBEsol": {"density, g/cm³": 16.4, "the perfect crystal's density, g/cm³": 17.1, "swelling over the perfect crystal with as many sites, % by volume (unsure by 0.5 points or more)": -0.4, "the largest principal strain of any cell against the perfect crystal, at equal volumes, % (unsure by up to 2 points)": 0.4, "rms move of the atoms from their sites, Å": 0.01, "shortest and typical distance from an atom of the first element to the nearest of the second, Å": {"Ti–Ti": [2.84, 3.58], "Ti–Ta": [2.81, 2.83], "Ta–Ta": [2.8, 2.82]}}, "the first cell": {"vectors, Å": [[-3.268, -6.545, -13.062], [3.254, -13.094, 6.536], [-14.696, -1.65, 4.903]], "atoms, Å": [["Ti", -4.91, -18.01, -4.9], ["Ti", -8.18, -18.01, 1.64], ["Ti", -1.65, -14.73, -1.63], ["Ti", 0.0, -13.08, 0.02], ["Ti", -9.81, -9.83, 0.01], ["Ti", -9.8, -6.55, 0.01], ["Ti", -9.81, -13.1, 6.54], ["Ti", -1.63, -4.91, -1.64], ["Ti", -0.01, -9.82, 3.27], ["Ti", -4.9, -8.19, 4.9], ["Ti", -1.63, -4.92, 1.64], ["Ti", -11.44, -4.92, 4.9], ["Ta", -9.81, -19.65, -3.26], ["Ta", -8.16, -18.01, -4.9], ["Ta", -6.54, -16.37, -6.53], ["Ta", -6.54, -19.65, -3.26], ["Ta", -3.28, -16.37, -6.54], ["Ta", -1.64, -14.73, -8.16], ["Ta", -1.66, -18.0, -4.89], ["Ta", -14.71, -14.74, -4.89], ["Ta", -13.07, -13.1, -6.52], ["Ta", -14.71, -18.02, -1.62], ["Ta", -13.08, -16.38, -3.26], ["Ta", -11.44, -14.74, -4.9], ["Ta", -9.81, -13.1, -6.52], ["Ta", -8.17, -11.48, -8.16], ["Ta", -6.54, -9.82, -9.79], ["Ta", -4.9, -8.2, -11.43], ["Ta", -13.08, -19.65, 0.01], ["Ta", -11.44, -18.01, -1.63], ["Ta", -9.81, -16.38, -3.26], ["Ta", -8.17, -14.74, -4.91], ["Ta", -6.54, -13.1, -6.53], ["Ta", -4.9, -11.46, -8.17], ["Ta", -3.27, -9.82, -9.79], ["Ta", -8.18, -18.01, -1.61], ["Ta", -6.54, -16.37, -3.26], ["Ta", -4.91, -14.75, -4.89], ["Ta", -3.27, -13.1, -6.53], ["Ta", -1.64, -11.46, -8.16], ["Ta", -4.91, -18.01, -1.64], ["Ta", -3.28, -16.37, -3.25], ["Ta", -1.64, -14.73, -4.88], ["Ta", -0.01, -16.37, -3.26], ["Ta", -16.34, -9.83, -6.52], ["Ta", -14.7, -8.21, -8.16], ["Ta", -14.7, -11.47, -4.91], ["Ta", -13.07, -9.83, -6.53], ["Ta", -11.43, -8.19, -8.16], ["Ta", -14.71, -14.74, -1.62], ["Ta", -13.07, -13.11, -3.26], ["Ta", -11.44, -11.47, -4.89], ["Ta", -9.8, -9.83, -6.53], ["Ta", -8.17, -8.19, -8.16], ["Ta", -6.53, -6.55, -9.79], ["Ta", -13.08, -16.38, 0.01], ["Ta", -11.44, -14.74, -1.63], ["Ta", -9.8, -13.1, -3.26], ["Ta", -8.17, -11.47, -4.89], ["Ta", -6.54, -9.83, -6.53], ["Ta", -4.9, -8.19, -8.16], ["Ta", -3.27, -6.55, -9.8], ["Ta", -11.43, -18.01, 1.64], ["Ta", -9.81, -16.38, 0.0], ["Ta", -8.18, -14.74, -1.62], ["Ta", -6.54, -13.1, -3.26], ["Ta", -4.91, -11.46, -4.89], ["Ta", -3.27, -9.82, -6.53], ["Ta", -16.33, -9.83, -3.26], ["Ta", -6.54, -16.37, 0.0], ["Ta", -4.89, -14.73, -1.62], ["Ta", -3.28, -13.1, -3.26], ["Ta", -1.64, -11.46, -4.89], ["Ta", -3.28, -16.37, 0.01], ["Ta", -0.01, -13.09, -3.26], ["Ta", -0.01, -16.36, 0.01], ["Ta", -14.7, -8.2, -4.89], ["Ta", -13.07, -6.56, -6.53], ["Ta", -14.7, -11.47, -1.62], ["Ta", -13.07, -9.83, -3.26], ["Ta", -11.43, -8.18, -4.89], ["Ta", -9.8, -6.56, -6.54], ["Ta", -13.07, -13.11, 0.01], ["Ta", -11.44, -11.47, -1.63], ["Ta", -9.8, -9.83, -3.25], ["Ta", -8.17, -8.19, -4.89], ["Ta", -6.53, -6.55, -6.53], ["Ta", -4.9, -4.89, -8.16], ["Ta", -13.08, -16.38, 3.27], ["Ta", -11.44, -14.74, 1.64], ["Ta", -9.8, -13.09, 0.0], ["Ta", -8.17, -11.46, -1.63], ["Ta", -6.54, -9.82, -3.26], ["Ta", -4.9, -8.19, -4.89], ["Ta", -3.27, -6.55, -6.53], ["Ta", -9.81, -16.37, 3.28], ["Ta", -8.17, -14.75, 1.64], ["Ta", -6.54, -13.1, 0.01], ["Ta", -4.91, -11.46, -1.62], ["Ta", -3.27, -9.82, -3.26], ["Ta", -1.64, -8.18, -4.9], ["Ta", -6.54, -16.37, 3.28], ["Ta", -4.91, -14.73, 1.64], ["Ta", -3.27, -13.09, 0.01], ["Ta", -1.64, -11.47, -1.63], ["Ta", -14.7, -11.47, 1.64], ["Ta", -1.64, -14.73, 1.63], ["Ta", 1.62, -14.73, 1.64], ["Ta", -16.33, -6.56, -3.26], ["Ta", -14.7, -8.19, -1.63], ["Ta", -13.07, -6.56, -3.26], ["Ta", -13.05, -9.83, 0.01], ["Ta", -11.44, -8.19, -1.63], ["Ta", -9.8, -6.56, -3.24], ["Ta", -8.18, -4.91, -4.89], ["Ta", -13.07, -13.1, 3.27], ["Ta", -11.44, -11.47, 1.65], ["Ta", -8.17, -8.19, -1.63], ["Ta", -6.54, -6.55, -3.26], ["Ta", -4.9, -4.91, -4.9], ["Ta", -11.46, -14.74, 4.91], ["Ta", -9.81, -13.1, 3.29], ["Ta", -8.17, -11.46, 1.64], ["Ta", -6.56, -9.82, 0.01], ["Ta", -4.9, -8.19, -1.63], ["Ta", -3.27, -6.55, -3.27], ["Ta", -1.64, -4.9, -4.89], ["Ta", -9.81, -16.36, 6.54], ["Ta", -8.17, -14.74, 4.9], ["Ta", -6.54, -13.1, 3.27], ["Ta", -4.91, -11.46, 1.63], ["Ta", -3.27, -9.82, 0.01], ["Ta", -1.64, -8.17, -1.63], ["Ta", -4.91, -14.74, 4.9], ["Ta", -3.27, -13.1, 3.27], ["Ta", -1.65, -11.46, 1.63], ["Ta", -0.01, -9.83, 0.02], ["Ta", -1.64, -14.73, 4.91], ["Ta", -0.01, -13.08, 3.26], ["Ta", -13.05, -13.11, 6.54], ["Ta", -14.7, -4.92, -1.63], ["Ta", -14.69, -8.19, 1.63], ["Ta", -13.05, -6.56, 0.0], ["Ta", -11.43, -4.91, -1.65], ["Ta", -13.07, -9.83, 3.27], ["Ta", -11.44, -8.19, 1.64], ["Ta", -8.17, -4.91, -1.63], ["Ta", -6.53, -3.28, -3.26], ["Ta", -11.44, -11.47, 4.9], ["Ta", -9.81, -9.83, 3.26], ["Ta", -8.17, -8.19, 1.64], ["Ta", -6.55, -6.55, 0.01], ["Ta", -4.88, -4.91, -1.63], ["Ta", -3.27, -3.27, -3.27], ["Ta", -11.45, -14.75, 8.18], ["Ta", -8.17, -11.46, 4.9], ["Ta", -6.54, -9.83, 3.26], ["Ta", -4.9, -8.19, 1.65], ["Ta", -3.27, -6.55, 0.01], ["Ta", -8.18, -14.75, 8.18], ["Ta", -6.56, -13.1, 6.54], ["Ta", -4.91, -11.45, 4.9], ["Ta", -3.25, -9.82, 3.27], ["Ta", -1.64, -8.17, 1.63], ["Ta", 0.0, -6.55, 0.0], ["Ta", -3.27, -13.1, 6.54], ["Ta", -1.65, -11.46, 4.92], ["Ta", -0.01, -13.1, 6.54], ["Ta", 1.62, -11.46, 4.91], ["Ta", -14.7, -4.92, 1.63], ["Ta", -13.09, -6.56, 3.26], ["Ta", -11.44, -4.92, 1.66], ["Ta", -9.8, -3.29, 0.01], ["Ta", -13.07, -9.83, 6.53], ["Ta", -11.44, -8.18, 4.9], ["Ta", -9.8, -6.56, 3.25], ["Ta", -8.17, -4.92, 1.64], ["Ta", -6.53, -3.28, 0.0], ["Ta", -11.46, -11.47, 8.17], ["Ta", -9.81, -9.84, 6.54], ["Ta", -8.16, -8.19, 4.9], ["Ta", -6.54, -6.55, 3.27], ["Ta", -4.88, -4.92, 1.63], ["Ta", -3.27, -3.27, 0.0], ["Ta", -1.63, -1.65, -1.63], ["Ta", -9.81, -13.11, 9.79], ["Ta", -8.17, -11.47, 8.17], ["Ta", -6.54, -9.83, 6.54], ["Ta", -3.27, -6.55, 3.27], ["Ta", 0.02, -3.27, 0.0], ["Ta", -1.66, -8.19, 4.9], ["Ta", 0.0, -6.57, 3.27], ["Ta", -13.07, -3.28, 3.27], ["Ta", -13.09, -6.57, 6.54], ["Ta", -9.8, -3.28, 3.27], ["Ta", -8.16, -1.65, 1.63], ["Ta", -8.18, -4.92, 4.9], ["Ta", -6.53, -3.28, 3.27], ["Ta", -4.9, -1.63, 1.63], ["Ta", 0.0, 0.0, 0.0]]}, "run_times": ["relaxations with the learned potential PET-MAD, and not DFT, 4 runs (200 atoms): 26 to 104 s each on 4 vCPUs (AMD EPYC, Intel Xeon).", "PBEsol relaxation, in VASP, 8 runs (200 atoms): 259 to 2,476 s each on 32 vCPUs (AMD EPYC).", "r²SCAN single point with optical matrix elements, in VASP, 6 runs (200 atoms): 3,419 to 8,171 s each on 32 vCPUs (AMD EPYC, Intel Xeon).", "PBEsol single point with optical matrix elements, in VASP, 6 runs (200 atoms): 925 to 3,245 s each on 32 vCPUs (AMD EPYC, Intel Xeon).", "LDA single point with optical matrix elements, in VASP, 6 runs (200 atoms): 1,363 to 3,295 s each on 32 vCPUs (AMD EPYC, Intel Xeon)."]}